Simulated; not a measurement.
{"formula": "Na6At5Cl", "space_group": "C2/m", "property": "relaxed structure and formation energy", "method": {"name": "r²SCAN+rVV10", "program": "our DFT code", "known_error": "On compounds with a large volume per atom in our tests, it missed measured formation enthalpies by 0.06 eV per atom and volumes by 1.7% on average."}, "notes": ["A learned potential took the relaxation's first steps, and DFT finished it. No distortion of lower symmetry was looked for, except any that an order of spins or orbitals brings, so the crystal may be unstable against one.", "The values with spin–orbit coupling rest on a further run, with no atom moved. All the others leave it out. In our tests on six compounds, our DFT code and VASP differed by 0.01 eV per atom on average in the coupling's effect on the formation energy.", "The hull is built from a list of measured and predicted phases of these elements, in the same method. Most of those were relaxed by a learned potential and then loosely by DFT, which in a few left the potential's cell as it was.", "A label such as Na1 counts that element's sites, in the structure's order.", "The formation energy is relative to bcc Na, solid At₂ (a calculated form, as the solid has never been made) and Cl₂ molecules.", "Our list of phases has no other structure of this formula, so none was compared.", "Nearly all the compounds of At from which the hull is built are copies of like elements' compounds, so a missing competing phase is likelier than usual.", "Spin–orbit coupling, left out unless a result names it, is strong in At. In our r²SCAN tests it raised four astatides' formation energies by 0.2 eV per At atom, lowered KAtF₄'s by as much, and narrowed the astatides' gaps by up to 0.9 eV.", "Astatine has no stable isotope, so this crystal is radioactive.", "The gap in r²SCAN+rVV10 is typically 20 to 30% too narrow, by our tests.", "With spin–orbit coupling a gap in r²SCAN+rVV10 is usually too narrow, so it needn't be nearer the real one than the gap without."], "values": {"formation_energy_eV_per_atom": -1.381, "energy_above_hull_meV_per_atom": 26, "band_gap_eV": 3.1, "gap_is_direct": true, "least_direct_gap_eV": 3.1, "density_g_per_cm3": 5.07, "volume_Å3_per_atom": 33.37, "magnetic_order": "none", "formation_energy_with_spin_orbit_eV_per_atom": -1.285, "band_gap_with_spin_orbit_eV": 2.24, "least_direct_gap_with_spin_orbit_eV": 2.24, "dimensions_of_bonding": 3, "is_polar": false, "nearest_neighbours_Å": {"Na–Cl": 2.95, "Na–At": 3.21}, "neighbours": {"Na1": "1 Cl at 2.98 Å and 5 At (2 at 3.23, 2 at 3.27 and 1 at 3.46 Å) [NaClAt₅ octahedron, angles 85 to 95°]", "Na2": "1 Cl at 2.95 Å and 5 At (2 at 3.21, 2 at 3.26 and 1 at 3.45 Å) [NaClAt₅ octahedron, angles 85 to 96°]", "At1": "6 Na (4 at 3.21 and 2 at 3.46 Å)", "At2": "6 Na (2 at 3.21, 2 at 3.23 and 2 at 3.45 Å)", "At3": "6 Na (4 at 3.26 and 2 at 3.27 Å)", "Cl": "6 Na (4 at 2.95 and 2 at 2.98 Å)"}, "lowest_mixture_of_other_formulas": [{"formula": "NaAt", "space_group": "Fm-3m", "share_of_atoms": 0.833, "formation_energy_eV_per_atom": -1.26, "structure_is_by_analogy": true}, {"formula": "NaCl", "space_group": "Fm-3m", "share_of_atoms": 0.167, "formation_energy_eV_per_atom": -2.147, "structure_is_from": "the Materials Project"}], "energy_above_that_mixture_meV_per_atom": 26}, "structure": {"cell": {"a": 7.9, "b": 13.667, "c": 7.87, "beta": 109.54}, "sites": [["Na", "4i", 0.275, 0, 0.7378], ["Na", "8j", 0.2291, 0.3482, 0.7329], ["At", "2a", 0, 0, 0], ["At", "4g", 0, 0.3292, 0], ["At", "4h", 0, 0.1663, 0.5], ["Cl", "2d", 0, 0.5, 0.5]], "relaxed_in": "r²SCAN+rVV10", "before_relaxation": {"source": "a guess, made by putting other elements into another crystal's structure, with its cell estimated from like compounds, by learned potentials and a fit to DFT's volumes", "space_group": "C2/m", "cell": {"a": 7.925, "b": 13.73, "c": 7.913, "beta": 109.51}, "sites": [["Na", "4i", 0.2839, 0, 0.7401], ["Na", "8j", 0.2196, 0.3533, 0.724], ["At", "2a", 0, 0, 0], ["At", "4g", 0, 0.3232, 0], ["At", "4h", 0, 0.164, 0.5], ["Cl", "2d", 0, 0.5, 0.5]]}}, "notes_on_the_results": {"notes": ["The relaxed crystal is itself among the listed phases, one built by analogy with a form of Na₆I₅Cl.", "No moments survive from a start with parallel spins.", "The band gap is direct, at Γ."]}, "run_times": {"relaxation_and_ground_state": ["The learned potential PET-MAD, first guess at the structure, which DFT may not use (12 atoms): 10 s on 4 vCPUs (AMD EPYC).", "Our DFT code, r²SCAN+rVV10 single point, 2 runs (12 atoms, 3×3×3 k-mesh): 37 s and 86 s (spin-polarised) on 4 vCPUs (Intel Xeon).", "Our DFT code, r²SCAN+rVV10 single point (12 atoms, 96 k-points): 8 s on 16 vCPUs (AMD EPYC).", "Our DFT code, r²SCAN+rVV10 relaxation (12 atoms, 3×3×3 k-mesh, 11 steps): 95 s on 16 vCPUs (Intel Xeon).", "Our DFT code, r²SCAN+rVV10 single point with band energies (12 atoms, 3×3×3 k-mesh, bands at 80 k-points): 44 s on 16 vCPUs (Intel Xeon).", "Our DFT code, r²SCAN+rVV10 single point with band energies (12 atoms, 3×3×3 k-mesh, bands at 11 k-points): 41 s on 4 vCPUs (Intel Xeon).", "Our DFT code, r²SCAN+rVV10+SOC single point with band energies, 2 runs (12 atoms, 3×3×3 k-mesh): 65 s (bands at 10 k-points) and 6.4 min (with a search for the band edges over many further k-points) on 16 vCPUs (Intel Xeon).", "Together these used 2.8 vCPU-hours."]}}